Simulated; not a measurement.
{"formula": "La5Y4Sc", "space_group": "P4/mmm", "property": "orbital make-up of the electronic states", "method": {"name": "r²SCAN, with Löwdin's projections of the states", "program": "our DFT code", "known_error": "In our tests on 61 crystals, our DFT code and VASP agreed within 0.05 eV on a centre and 1 point on a share nine times in ten, but another choice of orbitals often changes a share by 10 to 60% of itself, and typically moves a centre by 0.1 eV, or by 0.3 for an early metal's d and 0.7 for a metal's p."}, "notes": ["Our DFT code projects the states on free atoms' orbitals, made orthogonal by Löwdin's method, and our own script averages over energy, so counts and shares are approximate.", "The remaining notes are on the crystal's structure and ground state.", "r²SCAN can give a metal moments that are too large, or that the real one lacks, and can choose the wrong order."], "caution": "The crystal's structure or ground state is in some doubt; see the notes after the results.", "values": {"filled_shells": null, "shares_at_the_fermi_level_percent": null}, "structure": {"cell": {"a": 3.773, "c": 24.481}, "sites": [["La", "1a", 0, 0, 0], ["La", "2g", 0, 0, 0.2071], ["La", "2g", 0, 0, 0.4092], ["Y", "2h", 0.5, 0.5, 0.1033], ["Y", "2h", 0.5, 0.5, 0.3082], ["Sc", "1d", 0.5, 0.5, 0.5]], "relaxed_in": "r²SCAN", "starting_structure": "a calculated one from the Alexandria database"}, "ground_state": {"method": "r²SCAN", "program": "our DFT code", "energy_above_hull_meV_per_atom": 37, "magnetic_order": "ferrimagnetic", "kind_of_order_is_decided_in_this_method": false}, "notes_on_the_results": {"notes": ["A run for this analysis departs from the ground state's: a moment differs by 0.61 μB. So one of the two isn't converged, or they are in different states. For that reason its figures, which follow, don't count as the crystal's values. Filled states per atom, of the shells that this analysis covers, with their centre, and in brackets their mean energies around the 10% and the 90% mark: La 5d, 2.5 electrons at −0.96 eV (−1.98 to −0.28); La 4f, 0.1 electrons at −0.55 eV (−1.23 to −0.13); Y 4d, 1.9 electrons at −0.83 eV (−1.79 to −0.24); Sc 3d, 1.6 electrons at −0.78 eV (−1.70 to −0.24). Energies are from the Fermi level, and states are counted down to −12 eV, or −17 for La 5d, Y 4d and Sc 3d. A shell may have gaps between its marks, and a little weight in a distant band can pull either one far out. The d shells of La, Y and Sc are wide enough to take in part of their neighbours' states, so their counts can be too high. The f shell of La is empty in the free atom, so what is counted in it is mixed in from other states, and depends much on the projection.", "A run for this analysis departs from the ground state's: a moment differs by 0.61 μB. So one of the two isn't converged, or they are in different states. For that reason its figures, which follow, don't count as the crystal's values. States at the Fermi level, per eV and per atom of each element: La 5d 0.814, La 4f 0.102, Y 4d 0.799 and Sc 3d 0.888. So the states there are 42% La 5d, 5% La 4f, 33% Y 4d, 9% Sc 3d and 12% in other orbitals. The d shells of La, Y and Sc are wide enough to take in part of their neighbours' states, so their shares can be too high. The f shell of La is empty in the free atom, so its share depends much on the projection. All the states, of both spins, per eV and atom: 0.979 at the Fermi level. Below it they average 0.936 over 0.3 eV and 1.382 over 1.5 eV, and above it 0.846 and 1.651. Within 1.5 eV of the Fermi level, and averaged over about 0.1 eV, that density is highest (2.49) at +1.25 eV. It is lowest (0.80) at the lower end of that range.", "The remaining notes are on the crystal's structure and ground state.", "In its magnetic order, a distortion shifts atoms by up to 0.07 Å, which is averaged out in the structure that is given."]}, "run_times": {"this_property": ["Our DFT code, r²SCAN single point with density of states, 4 runs (10 atoms, 867-point k-mesh for the density of states, spin-polarised): from 8.7 min (300 k-points) to 16 min (588 k-points) on 16 vCPUs (AMD EPYC), summing to 43 min."]}}